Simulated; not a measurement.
{"formula": "Mg2InTaN4", "space_group": "I-42m", "property": "refractive index and optical absorption", "method": {"name": "r²SCAN by independent particles, moved to HSE06's gap, without excitons, local fields, phonons or spin–orbit coupling", "program": "dft", "known_error": "In our tests on 54 crystals with direct gaps over 1.2 eV, it missed the refractive index measured below the gap by 3% on average, while Abbe numbers were about a quarter too high, and absorption near the edge was often only half the measured."}, "notes": ["The onsets share the error of HSE06's gap. In our tests on 150 semiconductors to which it gave 1 to 4 eV, HSE06 missed the measured gap by 0.3 eV on average, and was up to about 1 eV too narrow in ionic ones.", "Coordinates of k are in the reciprocal axes of the conventional cell.", "The remaining notes are on the crystal's structure and ground state.", "The gap in r²SCAN is typically 20 to 30% too narrow, by our tests."], "caution": "Some of these results are doubtful; see the notes after them.", "structure": {"cell": {"a": 4.803, "c": 9.515}, "sites": [["Mg", "4d", 0, 0.5, 0.25], ["In", "2a", 0, 0, 0], ["Ta", "2b", 0, 0, 0.5], ["N", "8i", 0.2306, 0.2306, 0.3781]], "relaxed_in": "r²SCAN", "starting_structure": "a calculated one from the Alexandria database"}, "values": {"refractive_index_at_long_wavelengths": 2.26, "electronic_permittivity": 5.11, "refractive_index_at_589_nm": 2.34, "refractive_index_at_589_nm_by_polarisation": {"across c": 2.37, "along c": 2.29}, "birefringence_at_long_wavelengths": 0.068, "birefringence_at_589_nm": 0.079, "abbe_number": 22, "onset_of_direct_absorption_at_1_per_μm_eV": 3.78, "onset_above_band_gap_eV": 0.62, "onset_of_direct_absorption_at_10_per_μm_eV": 4.32, "direct_absorption_at_589_nm_per_μm": 0, "efficiency_of_an_ideal_solar_cell_0.5_μm_thick_by_direct_absorption_percent": 0.3}, "ground_state": {"method": "r²SCAN", "program": "dft", "energy_above_hull_meV_per_atom": 66, "magnetic_order": "none"}, "notes_on_the_results": {"notes": ["Every transition is moved up by 0.79 eV, which makes the least direct gap 3.74 eV, as in HSE06. The band gap in HSE06 is 3.16 eV, and without phonons nothing is absorbed between the two.", "The transition across r²SCAN's least direct gap, at a point near k = (0, 0, 0.56), is weak: its Kane energy 2|p|²/m is 0.52 eV, as a mean over polarisations (0.77 across c and 0.00 along c). That is summed over the 2 transitions within about 0.03 eV of the lowest. The first transition at that point whose mean Kane energy is 1 eV or more lies 0.87 eV higher.", "Some polarisation reaches 1 per μm at 3.76 eV, and at 3.97 eV all of them do, a spread of 0.21 eV. By axis, it is first reached at 3.76 eV across c and 3.97 eV along c.", "Up to 11 eV, the mean ε₂, smoothed by 0.1 eV, has peaks of 8.9 at 6.0 eV and 9.1 at 7.5 eV.", "Sunlight (AM1.5G) offers 1.2 mA/cm² above the band gap of 3.16 eV, of which a film 500 nm thick on a mirror, with no reflection at its front, absorbs 0.1 by direct transitions. With only the radiative loss of a perfect absorber with that gap, a film's efficiency would be 0.3%. With so indirect a gap a real film also absorbs with a phonon's help, as silicon does, and could be far more efficient.", "Spin–orbit coupling, which is left out, narrows the least direct gap by 0.08 eV, and may move the onsets by as much."]}, "run_times": {"this_property": ["HSE06 single point with band energies (8 atoms, 75 k-points, bands at 7 k-points): 13 s on 16 vCPUs (AMD EPYC).", "r²SCAN single point with independent-particle optics (8 atoms, 128 k-points, 63 bands, k·p interpolation between the k-points): 24 s on 4 vCPUs (AMD EPYC).", "r²SCAN single point with independent-particle optics (8 atoms, 128 k-points, 1 k-point for the optics, 19 empty bands): 10 s on 4 vCPUs (AMD EPYC).", "Together these used 5.7 vCPU-minutes."]}}